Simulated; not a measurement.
{"formula": "Sc2GeO5", "space_group": "C2/c", "property": "electronic permittivity and Born charges", "method": {"name": "HSE06 perturbation theory, with the ions held, on the structure from r²SCAN", "program": "dft", "known_error": "In our tests of HSE06 on 19 crystals without moments, the electronic permittivity was typically 2% from the measured one, and at worst 35% too low."}, "notes": ["The indices and the reflectance, at normal incidence, hold well below the gap and above the vibrations, and the polarisability is by Clausius and Mossotti's relation. A single permittivity is a mean over directions, and the single index and the reflectance follow from the mean electronic permittivity. The principal indices are listed lowest first, and the birefringence is their spread.", "Tensors have x along a and y in the plane of a and b, and a Born tensor is that of the atom at its site's listed position, with a row for each direction of the field. An element's sites are numbered in the structure's order.", "The structure's stability wasn't tested in HSE06.", "The remaining notes are on the crystal's structure and ground state.", "A crystal with this formula and space group has been made, but this one began from another, predicted structure, and needn't have the same arrangement of atoms.", "The gap in r²SCAN is typically 20 to 30% too narrow, by our tests."], "values": {"electronic_permittivity": 3.52, "refractive_index": 1.88, "principal_refractive_indices": [1.866, 1.869, 1.897], "birefringence": 0.031, "reflectance_below_the_gap": 0.093, "electronic_polarisability_Å3_per_formula_unit": 10.9, "electronic_permittivity_tensor": [[3.59, 0, -0.02], [0, 3.48, 0], [-0.02, 0, 3.5]], "born_charges_e": [{"site": "Sc1", "mean": 3.71, "tensor": [[3.69, 0.12, -0.18], [0.14, 3.71, 0.25], [-0.27, 0.25, 3.72]]}, {"site": "Sc2", "mean": 3.74, "tensor": [[3.94, -0.6, -0.01], [-0.41, 3.69, -0.1], [0.13, -0.01, 3.58]]}, {"site": "Ge", "mean": 3.48, "tensor": [[3.61, -0.13, 0.07], [-0.07, 3.36, 0.03], [0.06, 0.19, 3.48]]}, {"site": "O1", "mean": -2.41, "tensor": [[-3.07, -0.4, 0.45], [-0.39, -1.91, 0.04], [0.46, 0.01, -2.25]]}, {"site": "O2", "mean": -2.11, "tensor": [[-1.53, 0.34, -0.5], [0.35, -2.28, -0.16], [-0.56, -0.06, -2.51]]}, {"site": "O3", "mean": -2.19, "tensor": [[-2.16, 0.29, 0.46], [0.35, -2.67, -0.14], [0.46, -0.14, -1.73]]}, {"site": "O4", "mean": -2.14, "tensor": [[-2.99, -0.24, 0.07], [-0.3, -1.39, -0.23], [0.07, -0.21, -2.05]]}, {"site": "O5", "mean": -2.08, "tensor": [[-1.5, 0.27, -0.36], [0.26, -2.52, -0.13], [-0.34, -0.17, -2.24]]}]}, "structure": {"cell": {"a": 13.959, "b": 6.533, "c": 10.139, "beta": 120.41}, "sites": [["Sc", "8f", 0.0476, 0.2521, -0.0041], ["Sc", "8f", 0.1384, 0.3808, 0.3477], ["Ge", "8f", 0.1824, 0.1022, 0.8117], ["O", "8f", 0.0108, 0.4025, 0.3894], ["O", "8f", 0.0748, 0.0344, 0.6302], ["O", "8f", 0.131, 0.3058, 0.8701], ["O", "8f", 0.1981, 0.3346, 0.1933], ["O", "8f", 0.2028, 0.0902, 0.4412]], "relaxed_in": "r²SCAN", "starting_structure": "a calculated one from the Alexandria database"}, "ground_state": {"method": "r²SCAN", "program": "dft", "energy_above_hull_meV_per_atom": 44, "magnetic_order": "none"}, "notes_on_the_results": {"notes": ["The remaining notes are on the crystal's structure and ground state.", "The crystal lies 44 meV per atom above another structure of this formula, one from the Materials Project in space group C2/c too but with its atoms arranged differently."]}, "run_times": {"this_property": ["HSE06 single point (32 atoms, 12 k-points): 49 s on 16 vCPUs (Intel Xeon).", "HSE06 DFPT permittivity and Born charges with their ground state (32 atoms, 12 k-points, further k-points of its own for the field's response): 5.4 min on 16 vCPUs (Intel Xeon).", "Together these used 99 vCPU-minutes."]}}